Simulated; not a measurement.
{"reaction": "ZnMe2(NH2Me) → ZnMe2 + MeNH2", "what": "Loss of NH2Me from dimethyl(methylamine)zinc as a neutral molecule, in the gas", "ligands": {"Me": "methyl", "NH2Me": "methylamine"}, "about": "Each species is calculated as one uncharged molecule in vacuum, in its lowest form found, whatever its form in a real solid, liquid or vapour. Molecules are chosen to fill series, and some have never been made.", "series": ["Loss of L from ZnMe2L as a neutral molecule, in the gas", "Loss of NH2Me from Zn(NH2Me)Z2 as a neutral molecule, in the gas"], "method": {"program": "The DFT code, in Gaussian basis sets, with all electrons and scalar relativity (X2C).", "structures": "Shapes, conformers and spins were searched with the learned potential OrbMol-v2. The lowest few of each spin were then relaxed in PBE0-D3(BJ), which also gave the harmonic vibrations. That used x2c-TZVPPall on C and H, and the energies' basis on other atoms.", "energies": "Single points on those structures, each with a search for lower electronic states, in x2c-TZVPPall (quadruple zeta from K on) with added diffuse functions, and with no counterpoise correction. Open shells are unrestricted, and so is a singlet where that lowers it. Each species has the spin that is lowest in ωB97M-V, which is the main method. ωB97M(2) is a double hybrid.", "CCSD(T)": "On restricted Hartree–Fock orbitals, in x2c-TZVPPall, plus MP2's change on going to x2c-QZVPPall with added diffuse functions. Hf to Hg instead have cc-pwCVTZ-PP and cc-pwCVQZ-PP, with core potentials. The valence is correlated, with any shells just under it, and the rest is frozen. It isn't extrapolated to a complete basis.", "thermal_terms": "An ideal gas at 1 bar, of rigid rotors with PBE0-D3(BJ)'s unscaled harmonic vibrations. The entropy of modes under about 100 cm⁻¹ is damped by Grimme's formula. Only one conformer counts, so entropies and free energies of floppy molecules are rough. All the methods share these terms, and the spin–orbit shift.", "charges_and_bond_orders": "Intrinsic charges and spin populations come from the DFT code's own form of intrinsic atomic orbitals, and bond orders are Wiberg–Mayer indices in similar orbitals.", "spin_orbit_coupling": "Only degenerate radicals' first-order lowering is counted, from their PBE0 orbitals, or for a free atom from the DFT code's built-in PBE atom."}, "check_against_measurements": "This reaction counts as unchecked, as the check had too few cases like it. On 25 measured binding enthalpies of neutral ligands (mostly CO on transition metals, and amines and ethers on group 13), ωB97M-V is off by a mean of 13 kJ/mol (12%), and misses the marks that were set beforehand.", "check_of_the_search": "Of 139 random reactions that were searched again, with 2.5 times the effort and other random starts, 0 of 263 species and 2 of 32 saddles came out over 4 kJ/mol lower. The largest fall in a barrier was 41 kJ/mol (13%). The reaction enthalpies moved by a mean of 0.1 kJ/mol (0.04%). That leaves out 1 whose repeat hadn't ended.", "products_less_reactants": {"enthalpy_at_298_K_kJ_per_mol": {"ωB97M-V": 33.0, "PBE0-D3(BJ)": 32.9, "r²SCAN-D4": 35.6, "ωB97M(2)": 34.4, "CCSD(T)": 37.9}, "agreement": "The 5 values agree on its sign. They span 5 kJ/mol, or 15% of ωB97M-V's.", "its_parts_kJ_per_mol": {"ωB97M-V electronic energy": 38.9, "spin–orbit shift": 0.0, "PBE0-D3(BJ) zero-point energy": -5.2, "heating to 298 K": -0.7}, "PBE0-D3(BJ)_entropy_at_298_K_J_per_mol_K": 130, "ωB97M-V_Gibbs_energy_at_1_bar_kJ_per_mol": {"298 K": -6, "500 K": -34, "700 K": -62}, "D3(BJ)_dispersion's_part_of_PBE0's_value_kJ_per_mol": 10.2}, "the_broken_bond_in_PBE0-D3(BJ)": {"ligand": "NH2Me", "distances_Å": {"Zn–N": 2.346}, "bond_order": 0.09, "relaxed_force_constant_N_per_m": 27, "ligand's_intrinsic_charge_e": 0.03, "ligand's_Bader_charge_e": 0.07, "electronic_energy_to_part_the_unrelaxed_fragments_kJ_per_mol": 50, "their_relaxation_afterwards_kJ_per_mol": {"the rest": -11, "the ligand": 0}}, "ceilings_on_the_rate": {"method": "A rough ceiling, as no path was searched: the equilibrium constant, times the rate at which the two products would rejoin if every collision of hard spheres 5 Å across did so, and at most kT/h. A barrier to rejoining, a change of spin or the need to line up makes the real rate lower, perhaps by powers of ten. It's the forward rate alone, in the high-pressure limit, so a small molecule at a reactor's pressure can be far slower, and a surface far faster. The rates aren't checked against measurements, and an error of 10 kJ/mol changes one 8-fold at 300 °C. The methods share their entropies, whose error can be tenfold too, and isn't in the spread.", "200 °C": {"log10_of_the_rate_per_s": {"ωB97M-V": 13.0, "PBE0-D3(BJ)": 13.0, "r²SCAN-D4": 12.9, "ωB97M(2)": 13.0, "CCSD(T)": 12.7}, "spread_across_methods_in_powers_of_ten": 0.3, "at the cap that kT/h sets": ["ωB97M-V", "PBE0-D3(BJ)", "ωB97M(2)"]}, "300 °C": "In every method it's at the cap that kT/h sets, 10^13.1 per s, so the energies don't limit it.", "400 °C": "In every method it's at the cap that kT/h sets, 10^13.1 per s, so the energies don't limit it."}, "species": [{"species": "ZnMe2(NH2Me)", "name": "dimethyl(methylamine)zinc", "formula": "C3H11NZn", "spin": "singlet", "starts_relaxed": {"by the learned potential": 40, "by DFT, until clearly higher": 4}, "in_PBE0-D3(BJ)": {"bonds_to_the_centre": [{"ligand": "Me", "count": 2, "distances_Å": {"Zn–C": 1.953}, "bond_order": 0.53, "relaxed_force_constant_N_per_m": 204, "ligand's_intrinsic_charge_e": -0.63}, {"ligand": "NH2Me", "count": 1, "distances_Å": {"Zn–N": 2.346}, "bond_order": 0.09, "relaxed_force_constant_N_per_m": 27, "ligand's_intrinsic_charge_e": 0.03}], "angles_degrees": {"C–Zn–C": [163], "C–Zn–N": [99]}, "centre's_charge_e": {"intrinsic": 1.23, "Bader": 0.86}, "dipole_moment_D": 3.77, "highest_filled_level_eV": -6.45, "orbital_gap_eV": 5.95, "zero_point_energy_kJ_per_mol": 358.5, "entropy_at_298_K_J_per_mol_K": 415, "strongest_harmonic_infrared_bands_[cm⁻¹,km/mol]": [[588, 58], [700, 85], [921, 140], [3021, 62], [3114, 68]], "atoms_Å": "Zn 0.000 0.000 0.000; C -0.787 1.785 -0.085; H -0.075 2.514 -0.486; H -1.071 2.133 0.914; H -1.681 1.830 -0.710; C 0.327 -1.909 -0.250; H 0.286 -2.438 0.708; H 1.322 -2.089 -0.670; H -0.396 -2.387 -0.914; C 2.976 0.944 0.384; N 1.901 0.515 1.275; H 2.644 1.815 -0.181; H 3.188 0.146 -0.329; H 3.906 1.200 0.901; H 1.678 1.244 1.940; H 2.178 -0.303 1.802"}}, {"species": "ZnMe2", "name": "dimethylzinc", "formula": "C2H6Zn", "spin": "singlet", "starts_relaxed": {"by the learned potential": 16, "by DFT, until clearly higher": 1}, "in_PBE0-D3(BJ)": {"bonds_to_the_centre": [{"ligand": "Me", "count": 2, "distances_Å": {"Zn–C": 1.926}, "bond_order": 0.55, "relaxed_force_constant_N_per_m": 230, "ligand's_intrinsic_charge_e": -0.59}], "angles_degrees": {"C–Zn–C": [180]}, "centre's_charge_e": {"intrinsic": 1.17, "Bader": 0.82}, "dipole_moment_D": 0.0, "highest_filled_level_eV": -7.19, "orbital_gap_eV": 6.86, "zero_point_energy_kJ_per_mol": 184.7, "entropy_at_298_K_J_per_mol_K": 304, "strongest_harmonic_infrared_bands_[cm⁻¹,km/mol]": [[620, 48], [718, 102], [1207, 9], [3038, 32], [3121, 50]], "atoms_Å": "Zn 0.000 0.000 0.000; C 0.203 0.789 -1.746; H 0.843 1.673 -1.708; H 0.653 0.083 -2.448; H -0.763 1.095 -2.156; C -0.202 -0.788 1.746; H -1.200 -0.601 2.151; H -0.056 -1.871 1.712; H 0.525 -0.378 2.451"}}, {"species": "MeNH2", "name": "methylamine", "formula": "CH5N", "smiles": "CN", "spin": "singlet"}], "run_times": ["search over shapes, conformers and spins, with the learned potential OrbMol-v2, 3 runs (7 to 16 atoms): 12 to 117 s each on 4 vCPUs (AMD EPYC, Intel Xeon).", "PBE0-D3(BJ) relaxations and vibrations, in the DFT code (16 atoms): 174 s on 8 vCPUs (AMD EPYC).", "single points in four functionals, with PBE0's charges and bond orders, in the DFT code (16 atoms): 63 s on 8 vCPUs (AMD EPYC).", "PBE0-D3(BJ) relaxations and vibrations, in the DFT code, 2 runs (7 to 9 atoms): 18 to 27 s each on 4 vCPUs (AMD EPYC).", "single points in four functionals, with PBE0's charges and bond orders, in the DFT code, 2 runs (7 to 9 atoms): 11 to 24 s each on 4 vCPUs (AMD EPYC).", "CCSD(T) in a triple-zeta basis, and MP2 in a quadruple-zeta one, in the DFT code (16 atoms): 123 s on 16 vCPUs (AMD EPYC).", "CCSD(T) in a triple-zeta basis, and MP2 in a quadruple-zeta one, in the DFT code (9 atoms): 18 s on 8 vCPUs (AMD EPYC).", "CCSD(T) in a triple-zeta basis, and MP2 in a quadruple-zeta one, in the DFT code (7 atoms): 5 s on 4 vCPUs (AMD EPYC).", "PBE0-D3(BJ) single points of the two unrelaxed fragments, in the DFT code (9 atoms): 11 s on 4 vCPUs (AMD EPYC)."]}